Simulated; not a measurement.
{"formula": "Cu2NiO3", "space_group": "Pmmn", "property": "surface energy and band edges", "of": {"face": "(1 0 0)", "termination": "Cu2NiO3, with Cu2NiO3 at 2.00 Å beneath it as cut"}, "method": {"name": "r²SCAN+U (U = 2.4 eV on Ni) on a slab, with HSE06 for the band edges that are marked so", "program": "dft", "known_error": "Magnets with a gap are untested, and on ten faces of other crystals ionisation energies were on average 0.8 eV too low in r²SCAN and 0.4 eV off in HSE06, and up to 1.7 and 1.1 too low. No slab in those tests had a U."}, "notes": ["The slab was started in the crystal's magnetic order, and no other was tried at the face.", "The band edges are the crystal's own, and leave out the face's states in the gap.", "The moments are sizes, for each element's outermost atoms, however deep those lie. Each is within a sphere whose radius is about 0.4 of its atom's shortest bond, so a change in that bond at the face changes the value by that alone.", "The cut breaks 13.6 Cu–O (2.01 Å) and 6.8 Ni–O (2.02 Å) bonds per nm², for the two new faces together.", "With a U, the d or f electrons at a face may have several states, and no other was sought.", "The slab is bare and stoichiometric. A learned potential (PET-OMat) chose its cut and starting positions, from which r²SCAN+U relaxed it, with its middle held. A reconstruction may have been missed.", "The remaining notes are on the crystal's structure and ground state.", "r²SCAN binds monovalent Cu in oxides too weakly against divalent Cu and the metal, by about 0.1 eV for each Cu atom in our test against measurement. So it makes Cu₂O unstable against CuO and Cu, though the real one is stable.", "r²SCAN+U can choose the wrong magnetic order, or give one to a crystal that really has none."], "caution": "Some of these results are doubtful; see the notes after them.", "values": {"surface_energy_J_per_m2": 1.16, "ionisation_energy_eV": 5.24, "electron_affinity_eV": 4.01, "ionisation_energy_hse06_eV": 5.64, "electron_affinity_hse06_eV": 2.42, "gap_at_face_eV": 0.49, "filled_surface_states_above_valence_top_eV": 0.19, "empty_surface_states_below_conduction_bottom_eV": 0.55, "tensile_surface_stress_averaged_over_directions_N_per_m": 2.3, "outer_atoms_move_out_from_slab_middle_A": {"Ni": -0.02, "O": 0.0, "Cu": -0.02}, "moment_within_spheres_of_topmost_atoms_μB": {"Cu": 0.49, "Ni": 1.64}, "their_moment_within_spheres_in_the_crystal_μB": {"Cu": 0.56, "Ni": 1.65}}, "structure": {"origin_choice": 2, "cell": {"a": 3.996, "b": 9.348, "c": 3.156}, "sites": [["Cu", "4e", 0.25, 0.5868, 0.1704], ["Ni", "2a", 0.25, 0.25, 0.3691], ["O", "2b", 0.25, 0.75, 0.5341], ["O", "4e", 0.25, 0.0968, 0.8833]], "relaxed_in": "r²SCAN+U (U = 2.4 eV on Ni)", "starting_structure": "a calculated one from the Open Quantum Materials Database", "slab": {"atoms": 72, "thickness_A": 24.0, "surface_cell": {"a": 3.16, "b": 9.35, "gamma": 90.0}}}, "ground_state": {"method": "r²SCAN+U", "program": "dft", "energy_above_hull_meV_per_atom": 47, "magnetic_order": "antiferromagnetic"}, "notes_on_the_results": {"notes": ["HSE06 changes the step in potential across the face by 0.6 eV, far more than usual, so its band edges are less sure.", "The remaining notes are on the crystal's structure and ground state.", "The crystal has moments on Cu, which has no U, and in our tests on such compounds the gap in r²SCAN+U was typically a third of HSE06's."]}, "run_times": {"this_property": ["The learned potential PET-OMat, first guess at the structure, which DFT may not use (24 atoms): 11 s on 4 vCPUs (Intel Xeon).", "The learned potential PET-OMat, screening and relaxations of candidate slabs, 4 runs: from 48 s (at most 96 atoms, 1 face) to 4.5 min (at most 162 atoms, 5 faces) on 16 vCPUs, summing to 9.2 min.", "r²SCAN+U relaxation in a fixed cell, 6 runs (spin-polarised, cell with vacuum): from 70 s (48 atoms, 12 k-points, 5 steps) to 4.4 min (144 atoms, 6 k-points, 5 steps) on 16 vCPUs (AMD EPYC), summing to 14 min.", "r²SCAN+U single point, 12 runs (spin-polarised): from 13 s (24 atoms, 72 k-points) to 7.2 min (144 atoms, 12 k-points, cell with vacuum) on 16 vCPUs, summing to 22 min.", "r²SCAN+U single point with band energies, 3 runs (spin-polarised, cell with vacuum): from 4.3 min (72 atoms, 27 k-points, bands at 23 k-points) to 13 min (144 atoms, 12 k-points, bands at 17 k-points) on 16 vCPUs (AMD EPYC), summing to 23 min.", "r²SCAN+U single point with band energies (24 atoms, 32 k-points, bands at 1 k-point, spin-polarised): 29 s on 4 vCPUs (AMD EPYC).", "HSE06 single point with band energies (24 atoms, 32 k-points, bands at 4 k-points, spin-polarised): 65 s on 16 vCPUs (AMD EPYC).", "HSE06 single point, 3 runs (spin-polarised, cell with vacuum): from 6.9 min (48 atoms, 12 k-points) to 24 min (96 atoms, 6 k-points) on 16 vCPUs (AMD EPYC), summing to 42 min.", "Together these used 30 vCPU-hours.", "These runs were for 3 cuts of its faces together."]}}